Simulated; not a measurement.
{"material": "amorphous Si₅₂Y₁₉Ti₁₅Al₁₄ oxide", "family": "silicate glasses and oxynitrides", "design": {"base": "Si", "second": "Y", "second_percent": 19, "third": "Ti", "third_percent": 15, "fourth": "Al", "fourth_percent": 14, "nitrogen": 0}, "nominal_atomic_percent": {"Al": 4.94, "O": 64.73, "Si": 18.34, "Ti": 5.29, "Y": 6.7}, "method": "One cell of this glass, which learned potentials quenched from the melt and DFT then relaxed. One cell's values scatter about the glass's. Springs kept the hot anions from pairing. So fast a quench leaves more disorder than a real glass has, and the composition may really crystallise or unmix. VASP then calculated the cells in r²SCAN+rVV10 at one k-point, without spin. A cell counts as relaxed if no force is over 0.15 eV/Å. A learned potential proposes how the ions follow a strain or a field, and directions in which it slides are pinned. That can leave one cell's modulus a fifth too high. The moduli are Voigt's averages, an upper bound. Neighbours are counted within 1.32 times the cation's usual distance to its three nearest anions, and their means are over the cations. The mean bond length averages each kind of bond's median. The formation energy is from the elements' crystals and molecules, whose runs had their own cutoff and k-meshes, with no correction. The electrons' responses are plain r²SCAN's. The spectrum is of independent electrons on a finer mesh, with the empty bands raised by HSE06's shift. Tauc's line is fitted where α is 30,000 to 200,000 per cm, and no gap is given where it ends well below the cells' lowest transitions. The index is at 633 nm, from ε∞ in a finite field, with that spectrum's dispersion.", "check_against_measurements": {"summary": "Against measurements on dense films and bulk glasses of oxides and oxynitrides, this method's mean error, and its root-mean-square error in a change, were: density 1% low and 5% (45 cases); Young's modulus 18% low and 21% (29 cases); index 1% high and 3% (34 cases); dielectric constant κ 3% low and 37% (76 cases); Tauc gap 13% low and 23% (31 cases, and 1 with no value). Over amorphous materials of all sorts, they were 1% high and 2% for 50 bond lengths, and 1% high and 13% for 53 coordination numbers. No formation energy or thermal conductivity was compared.", "properties": {"density": {"bar": "met", "least_change_taken_as_resolved": "12%"}, "Young's modulus": {"bar": "missed, with an error in a change of 21% (23% among films), against a bar of 11% and 64% for predicting no change", "least_change_taken_as_resolved": "26%"}, "refractive index": {"bar": "missed, with an error in a change of 4.1% among films, against a bar of 3.5% and 19% for predicting no change", "least_change_taken_as_resolved": "7%"}, "dielectric constant κ": {"bar": "missed, with an error in a change of 37% (45% among films), against a bar of 15% and 90% for predicting no change", "least_change_taken_as_resolved": "45%"}, "Tauc gap": {"bar": "missed, with an error in a change of 23%, against a bar of 9% and 39% for predicting no change", "least_change_taken_as_resolved": "26%"}, "mean bond length": {"bar": "missed, with an error in a change of 2.7% among films, against a bar of 2% and 22% for predicting no change", "least_change_taken_as_resolved": "4%"}, "mean coordination number": {"bar": "missed, with an error in a change of 13% (15% among films), against a bar of 10% and 69% for predicting no change", "least_change_taken_as_resolved": "17%"}}}, "atoms_in_the_cell": {"Al": 5, "O": 66, "Si": 19, "Ti": 5, "Y": 7}, "density_g_per_cm3": 3.322, "youngs_modulus_gpa": 88.674, "mean_coordination": 4.722, "mean_bond_length_angstrom": 1.892, "formation_energy_ev_per_atom": -3.202, "bulk_modulus_gpa": 70.425, "shear_modulus_gpa": 34.366, "failures": [], "structure_from_the_learned_potential": {"cubic_cell_side_angstrom": 10.946, "positions_angstrom": {"Al": [[9.369, 4.615, 7.75], [0.868, 7.249, 10.703], [1.472, 10.679, 9.12], [5.989, 10.216, 0.523], [4.508, 5.183, 8.66]], "O": [[5.061, 2.26, 3.677], [1.487, 7.281, 6.366], [2.322, 7.257, 2.931], [8.037, 3.775, 7.024], [5.694, 0.855, 1.31], [1.03, 10.473, 10.793], [5.274, 10.437, 4.601], [1.635, 3.156, 9.746], [6.773, 3.56, 0.853], [0.829, 9.416, 8.083], [3.499, 3.051, 5.647], [0.503, 1.088, 8.529], [7.208, 0.756, 8.321], [10.272, 10.584, 5.995], [5.507, 2.109, 10.042], [8.534, 6.745, 5.352], [8.75, 1.789, 5.432], [7.68, 10.158, 10.776], [7.039, 7.368, 3.428], [4.347, 3.249, 1.295], [1.009, 5.668, 9.983], [3.955, 7.966, 8.287], [8.85, 8.623, 1.934], [3.628, 4.922, 10.147], [5.908, 4.233, 5.329], [10.148, 3.206, 8.445], [1.794, 10.939, 3.735], [9.081, 1.273, 0.388], [6.045, 8.123, 5.741], [10.02, 3.777, 0.735], [0.187, 1.393, 1.802], [0.785, 9.185, 1.929], [3.574, 6.282, 5.015], [5.449, 9.758, 9.832], [8.984, 2.517, 2.804], [0.323, 6.128, 4.235], [7.382, 8.11, 8.664], [5.605, 3.887, 7.988], [4.67, 6.177, 2.413], [8.14, 9.304, 4.974], [2.4, 0.633, 6.303], [8.545, 5.681, 8.987], [2.47, 2.15, 2.722], [9.56, 0.067, 3.519], [10.677, 8.619, 4.432], [9.912, 7.84, 7.248], [0.036, 6.701, 1.284], [5.727, 1.884, 6.332], [3.546, 8.912, 5.799], [10.601, 5.224, 6.653], [2.875, 4.594, 3.402], [5.272, 10.05, 7.363], [1.519, 3.035, 7.13], [6.676, 6.013, 7.138], [3.146, 10.462, 8.965], [2.282, 8.169, 0.008], [3.345, 10.238, 1.335], [3.74, 1.97, 8.111], [10.418, 8.029, 9.919], [7.468, 6.581, 0.983], [5.866, 6.056, 9.515], [0.194, 2.093, 4.271], [6.133, 8.886, 1.587], [1.988, 4.274, 1.092], [9.262, 10.049, 8.604], [3.321, 5.483, 7.411]], "Si": [[9.607, 9.872, 4.703], [2.009, 9.539, 0.838], [4.349, 9.497, 8.644], [7.148, 6.546, 8.61], [2.846, 2.049, 6.78], [9.749, 2.336, 1.351], [0.718, 2.675, 8.542], [6.608, 4.433, 6.764], [1.116, 1.322, 3.155], [3.461, 6.187, 3.405], [2.985, 3.558, 2.131], [5.699, 2.382, 0.683], [2.068, 4.543, 10.449], [5.103, 9.465, 5.815], [10.319, 8.788, 8.458], [7.408, 7.845, 4.901], [5.119, 2.8, 5.139], [7.391, 7.941, 1.952], [9.518, 1.687, 4.073]], "Ti": [[7.375, 9.953, 9.05], [10.304, 6.829, 5.752], [0.543, 7.488, 2.869], [5.566, 1.905, 8.208], [3.223, 7.233, 6.684]], "Y": [[1.454, 9.796, 5.753], [9.845, 10.283, 0.924], [9.333, 5.653, 0.25], [4.132, 0.378, 3.069], [9.206, 1.147, 7.399], [5.588, 5.37, 0.732], [1.808, 4.836, 5.638]]}}, "structure_relaxed_by_dft": {"cubic_cell_side_angstrom": 10.894, "positions_angstrom": {"Al": [[9.318, 4.545, 7.828], [0.614, 7.152, 10.698], [1.528, 10.526, 9.03], [6.008, 10.259, 0.507], [4.377, 5.586, 8.57]], "O": [[5.126, 2.214, 3.658], [1.308, 7.324, 6.231], [2.09, 7.18, 2.889], [7.89, 3.664, 7.261], [5.742, 1.003, 1.213], [1.139, 10.368, 10.714], [5.225, 10.386, 4.739], [1.751, 3.187, 9.65], [6.926, 3.8, 0.894], [0.752, 9.359, 7.975], [3.54, 2.998, 5.613], [0.593, 1.04, 8.548], [7.086, 0.803, 8.3], [10.153, 10.558, 5.983], [5.647, 2.428, 9.999], [8.484, 6.694, 5.265], [8.958, 2.083, 5.432], [7.627, 10.109, 10.658], [6.988, 7.302, 3.367], [4.489, 3.422, 1.311], [0.908, 5.648, 9.88], [4.088, 7.558, 8.291], [8.827, 8.662, 2.027], [3.578, 5.134, 10.074], [5.959, 4.269, 5.278], [10.149, 3.131, 8.428], [1.918, 10.836, 3.688], [9.065, 1.2, 0.394], [5.95, 7.947, 5.653], [10.197, 3.608, 0.573], [0.303, 1.266, 1.749], [0.705, 9.076, 1.878], [3.391, 6.245, 4.964], [5.391, 9.53, 9.9], [9.161, 2.606, 2.739], [0.192, 6.035, 4.192], [7.441, 8.076, 8.668], [5.359, 4.097, 7.858], [4.515, 6.317, 2.4], [8.015, 9.267, 4.937], [2.424, 0.579, 6.279], [8.575, 5.604, 9.12], [2.621, 2.067, 2.542], [9.502, 0.178, 3.567], [10.534, 8.598, 4.398], [9.769, 7.718, 7.285], [10.611, 6.57, 1.281], [5.81, 1.969, 6.326], [3.507, 8.851, 5.959], [10.484, 5.125, 6.63], [2.844, 4.531, 3.366], [5.425, 9.715, 7.454], [1.553, 2.944, 7.083], [6.877, 6.011, 7.134], [3.145, 10.077, 8.778], [2.138, 7.952, 0.044], [3.363, 10.03, 1.354], [3.805, 1.85, 8.094], [10.287, 8.208, 9.934], [7.289, 6.777, 0.903], [5.914, 6.06, 9.482], [0.414, 2.127, 4.174], [6.145, 9.148, 1.802], [2.042, 4.284, 1.043], [9.144, 10.068, 8.485], [3.047, 5.438, 7.349]], "Si": [[9.483, 9.866, 4.675], [2.002, 9.368, 0.84], [4.401, 9.15, 8.66], [7.239, 6.508, 8.648], [2.905, 1.984, 6.754], [9.875, 2.224, 1.288], [0.783, 2.624, 8.526], [6.56, 4.459, 6.775], [1.275, 1.263, 3.06], [3.275, 6.179, 3.346], [3.04, 3.549, 2.061], [5.843, 2.573, 0.7], [2.048, 4.617, 10.348], [5.087, 9.315, 5.873], [10.185, 8.784, 8.394], [7.344, 7.769, 4.847], [5.169, 2.822, 5.1], [7.335, 8.043, 1.971], [9.645, 1.79, 4.053]], "Ti": [[7.264, 9.908, 8.927], [10.221, 6.752, 5.755], [0.286, 7.427, 2.837], [5.596, 2.112, 8.191], [3.013, 7.124, 6.581]], "Y": [[1.398, 9.752, 5.683], [9.809, 10.104, 0.702], [8.899, 5.219, 0.516], [4.281, 0.268, 3.022], [9.114, 1.231, 7.374], [5.424, 5.554, 0.698], [1.679, 4.638, 5.534]]}}, "run_times": ["melt and quench on the learned potential PET-MAD-S 1.6 (with VASP's single points, to correct its pressure), 6 runs (97 to 102 atoms): 8,826 to 9,874 s each on 4 vCPUs (AMD EPYC).", "r²SCAN+rVV10 relaxation in VASP, 6 runs (97 to 102 atoms): 362 to 1,295 s each on 16 vCPUs (AMD EPYC, Intel Xeon).", "r²SCAN response to a field in VASP, 4 runs (99 to 102 atoms): 1,465 to 2,212 s each on 16 vCPUs (AMD EPYC).", "r²SCAN response to a field in VASP (again, by damped steps, as the Born charges had missed their sum rule), 2 runs (99 to 102 atoms): 2,750 to 3,376 s each on 16 vCPUs (AMD EPYC).", "r²SCAN+rVV10 force constants in VASP, 4 runs (99 to 102 atoms): 496 to 1,151 s each on 16 vCPUs (AMD EPYC, Intel Xeon).", "r²SCAN+rVV10 elastic constants in VASP, 6 runs (97 to 102 atoms): 909 to 2,696 s each on 16 vCPUs (AMD EPYC, Intel Xeon).", "HSE06 levels in VASP, 4 runs (99 to 102 atoms): 145 to 274 s each on 16 vCPUs (AMD EPYC, Intel Xeon).", "r²SCAN optical spectrum in VASP, 4 runs (99 to 102 atoms): 454 to 753 s each on 16 vCPUs (AMD EPYC, Intel Xeon)."]}